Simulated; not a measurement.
{"formula": "Fe4GaGe3", "space_group": "R3", "property": "magnetic moments under pressure", "method": {"name": "r²SCAN, from cells of slightly less and more volume with the shape and atoms relaxed, at 0 K", "program": "dft", "known_error": "In our tests of r²SCAN on three strongly magnetic metals, the net moment's fall with pressure was within 12% of the measured one in two of them, but three times too small in YFe₂, and in 29 crystals whose d ln m/d ln V was 1 or more, another meta-GGA found no magnetic order in half, and typically differed by a factor of two in the rest."}, "notes": ["The remaining notes are on the crystal's structure and ground state.", "r²SCAN puts the magnetic metals Cr, Fe and Co too low in energy beside many of their compounds, so one that has been made can seem unstable, most of all where that element is among its competing phases.", "r²SCAN can give a metal moments that are too large, or that the real one lacks, and can choose the wrong order."], "values": {"log_moment_slope_with_log_volume": 1.39, "hydrostatic_bulk_modulus_GPa": 117}, "structure": {"cell": {"a": 6.576, "c": 8.342}, "sites": [["Fe", "3a", 0, 0, 0], ["Fe", "9b", 0.0066, 0.2417, 0.4684], ["Ga", "3a", 0, 0, 0.706], ["Ge", "9b", 0.1006, 0.7128, 0.901]], "relaxed_in": "r²SCAN", "starting_structure": "a guess, made by putting other elements into another crystal's structure, and relaxing or resizing it with learned potentials"}, "ground_state": {"method": "r²SCAN", "program": "dft", "energy_above_hull_meV_per_atom": 143, "magnetic_order": "ferromagnetic"}, "notes_on_the_results": {"notes": ["With 2% less and more volume (steps of 0.02 in ln V), and the shape and atoms relaxed, in the same magnetic order, the pressure changes by +2.51 and −2.17 GPa, which is a bulk modulus of 117 GPa. Each 1% of volume changes a by 0.29% and c by 0.41%.", "The integral of the spin density's size, which is 1.25 μB per atom, changes by −2.74% when squeezed and by +2.83% when stretched, so d ln m/d ln V is 1.39. The net moment changes by −0.196 and +0.212 μB per formula unit."]}, "run_times": {"this_property": ["r²SCAN relaxation in a fixed cell, 7 runs (8 atoms, 864 k-points, spin-polarised): from 37 s (3 steps) to 57 s (5 steps) on 16 vCPUs (AMD EPYC), summing to 5.7 min."]}}